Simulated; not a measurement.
{"formula": "NaFePO4", "space_group": "Pnma", "property": "refractive index and optical absorption", "method": {"name": "r²SCAN+U by independent particles, moved to HSE06's gap, without excitons, local fields, phonons or spin–orbit coupling", "program": "dft", "known_error": "We have no test on magnets, and in our tests on 54 other crystals with direct gaps over 1.2 eV, it missed the refractive index measured below the gap by 3% on average."}, "notes": ["In a magnet one shift for all transitions is crude, and those within an ion's own shell, which colour many such crystals, are missing.", "The onsets share the error of HSE06's gap. In our tests on 44 magnetic insulators of 3d metals, HSE06 missed the measured gap, mostly an edge of absorption, by 0.7 eV on average, and was usually too wide.", "The remaining notes are on the crystal's structure and ground state.", "In our tests on oxides, the gap in r²SCAN with a U missed measured ones by 0.5 eV on average, and was about as often too wide as too narrow.", "r²SCAN+U can choose the wrong magnetic order, or give one to a crystal that really has none."], "caution": "Some of these results are doubtful; see the notes after them.", "values": {"refractive_index_at_long_wavelengths": 1.68, "electronic_permittivity": 2.83, "refractive_index_at_589_nm": 1.7, "refractive_index_at_589_nm_by_polarisation": {"along a": 1.7, "along b": 1.71, "along c": 1.71}, "birefringence_at_long_wavelengths": 0.009, "birefringence_at_589_nm": 0.01, "abbe_number": 48, "onset_of_direct_absorption_at_1_per_μm_eV": 4.24, "onset_above_band_gap_eV": 0.04, "onset_of_direct_absorption_at_10_per_μm_eV": 5.69, "direct_absorption_at_589_nm_per_μm": 0, "efficiency_of_an_ideal_solar_cell_0.5_μm_thick_by_direct_absorption_percent": 0.0}, "measured": ["Measured: refractive index 1.695 (maricite, at 589 nm)."], "structure": {"cell": {"a": 10.137, "b": 6.267, "c": 5.112}, "sites": [["Na", "4a", 0, 0, 0], ["Fe", "4c", 0.1584, 0.25, 0.4927], ["P", "4c", 0.3151, 0.25, 0.9861], ["O", "4c", 0.1675, 0.25, 0.8993], ["O", "4c", 0.3305, 0.25, 0.2861], ["O", "8d", 0.1171, 0.5499, 0.3741]], "relaxed_in": "r²SCAN+U (U = 2.5 eV on Fe)", "starting_structure": "a calculated one from the Materials Project"}, "ground_state": {"method": "r²SCAN+U", "program": "dft", "energy_above_hull_meV_per_atom": 45, "magnetic_order": "antiferromagnetic"}, "notes_on_the_results": {"notes": ["Every transition is moved up by 0.77 eV, which makes the least direct gap 4.22 eV, as in HSE06. That is also its band gap, to within 0.02 eV.", "The transition across r²SCAN+U's least direct gap is forbidden or nearly so: its Kane energy 2|p|²/m is under 0.01 eV. The first transition at that point whose mean Kane energy is 1 eV or more lies 2.84 eV higher.", "Some polarisation reaches 1 per μm at 4.22 eV, and each has done so by 4.59 eV. But they don't all reach it at once until 5.34 eV. By axis, it is first reached at 4.22 eV along a, 4.25 eV along b and 4.59 eV along c.", "Up to 11 eV, the mean ε₂, smoothed by 0.1 eV, has a peak of 0.24 at 4.6 eV.", "The order of its spins splits polarisations that the given structure makes alike, so the spread of the onsets is unsure, and the birefringence may owe something to that order.", "The remaining notes are on the crystal's structure and ground state.", "The crystal lies 45 meV per atom above another structure of this formula, a measured one (COD 4001804) in space group Pnma too but with its atoms arranged differently."]}, "run_times": {"this_property": ["HSE06 single point with band energies (56 atoms, 8 k-points, bands at 5 k-points, spin-polarised): 79 s on 32 vCPUs (AMD EPYC).", "r²SCAN+U single point with independent-particle optics (56 atoms, 60 k-points, 30-point k-mesh for the optics, 404 bands, k·p interpolation between the k-points, spin-polarised): 3.0 min on 16 vCPUs (AMD EPYC).", "r²SCAN+U single point with independent-particle optics (56 atoms, 60 k-points, 1 k-point for the optics, 122 empty bands, spin-polarised): 2.7 min on 16 vCPUs (AMD EPYC).", "Together these used 2.2 vCPU-hours."]}}